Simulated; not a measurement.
{"formula": "Cs2AgMoCl6", "space_group": "R-3m", "property": "magnetic ground state among collinear orders", "method": {"name": "r²SCAN+U+rVV10 (U = 2.7 eV on Mo)", "program": "dft", "known_error": "On oxides and halides with a U in our tests, it told rightly whether a magnet has a net moment or is an antiferromagnet in 158 of 184, missed measured ordered moments by 0.3 μB on average, and gave an order to 10 of 11 that really have none. Its competing phases and elements may have used any of our builds. Put on one zero, their energies agreed within 0.13 meV per atom in nine of ten, but about one magnetic run in fifty ended in another state."}, "notes": ["The moments are spins alone, and a site's is that within a sphere whose radius is about 0.4 of its atom's shortest bond. That holds only a third to three quarters of a 4d or 5d ion's spin.", "A label such as Mo1 counts that element's sites, in the structure's order."], "caution": "Some of these results are doubtful; see the notes after them.", "values": {"magnetic_order": "antiferromagnetic", "kind_of_order_is_decided_in_this_method": true, "net_moment_μB_per_formula_unit": 0.0, "site_moments_μB": {"Mo1": [2.16, -2.16], "Mo2": [2.17, -2.17]}, "list_of_orders": [{"order": "the ground state's order (spins opposed in 2/3 of the Mo1–Mo1 pairs at 7.29 Å, 2/3 of the Mo2–Mo2 pairs at 7.29 Å and 1/3 of the Mo1–Mo2 pairs at 7.43 Å)", "energy_meV_per_magnetic_atom": -0.9}, {"order": "spins opposed in 2/3 of the Mo1–Mo1 pairs at 7.29 Å, 2/3 of the Mo2–Mo2 pairs at 7.29 Å and half of the Mo1–Mo2 pairs at 7.43 Å", "energy_meV_per_magnetic_atom": -0.8}, {"order": "spins opposed in 2/3 of the Mo1–Mo1 pairs at 7.29 Å, 2/3 of the Mo2–Mo2 pairs at 7.29 Å and 2/3 of the Mo1–Mo2 pairs at 7.43 Å", "energy_meV_per_magnetic_atom": -0.7}, {"order": "parallel spins", "energy_meV_per_magnetic_atom": 0}]}, "structure": {"cell": {"a": 7.293, "c": 36.751}, "sites": [["Cs", "6c", 0, 0, 0.1245], ["Cs", "6c", 0, 0, 0.2901], ["Ag", "6c", 0, 0, 0.4122], ["Mo", "3a", 0, 0, 0], ["Mo", "3b", 0, 0, 0.5], ["Cl", "18h", 0.1592, 0.8408, 0.039], ["Cl", "18h", 0.1621, 0.8379, 0.4615]], "relaxed_in": "r²SCAN+U+rVV10 (U = 2.7 eV on Mo)", "starting_structure": "a calculated one from the Alexandria database"}, "ground_state": {"method": "r²SCAN+U+rVV10", "program": "dft", "energy_above_hull_meV_per_atom": 0}, "notes_on_the_results": {"notes": ["By their coarse meshes of k-points, the list's energies can be several meV off.", "Spins are opposed in 2/3 of the Mo1–Mo1 pairs at 7.29 Å and in 2/3 of the Mo2–Mo2 pairs at 7.29 Å. The spins form alternating (012) layers, 6.0 Å apart. With its spins parallel, the net moment is 3.00 μB per formula unit, which counts the spin outside the spheres too. The spins lie 7.3 Å or more apart and hardly couple, so they would be paramagnetic at all but the lowest temperatures.", "This is the lowest state found from eight collinear starts. The list's distances and energies, per Mo, are from rougher runs with fewer k-points, on the structure relaxed from parallel spins. With the full k-points, and relaxed only where that promised a gain, this state lies 0.9 meV per Mo below parallel spins. Relaxing this order promised next to no gain, so its structure is the one to which the parallel start relaxed. The list leaves out further states, from −0.4 up.", "The gap in r²SCAN+U+rVV10 may be too narrow, but a U on Mo or W can also open a gap in a crystal that is really a metal."]}}